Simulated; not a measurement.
{"formula": "Pb", "space_group": "Fm-3m", "property": "the elastic constants, and the bulk, shear and Young's moduli", "method": {"name": "small strains, starting from the crystal as relaxed in vdW-DF2", "program": "VASP 6.6.1", "run_in": "vdW-DF2", "as_run": ["VASP strained the relaxed crystal, in vdW-DF2."], "in_general": "The cell is strained slightly along each independent direction, its atoms are relaxed, and the elastic constants are read from the stresses, in the ground state's own method and magnetic order. The moduli are Hill's means for a dense polycrystal at 0 K. They say how a perfect crystal gives at first, and nothing of when it yields or breaks. Our DFT code, VASP or ABINIT gives the forces and stresses, and our own scripts fit the constants to them. Outside our DFT code they also relax the atoms, and they correct VASP's stress for its cutoff."}, "notes": ["VASP strained the relaxed crystal, in vdW-DF2."], "values": {"bulk_modulus_in_GPa": 32, "shear_modulus_in_GPa": 8, "Young's_modulus_in_GPa": 23}, "structure": {"cell": {"a": 5.238}, "sites": [["Pb", "4a", 0, 0, 0]], "relaxed_in": "vdW-DF2", "starting_structure": "a measured one from the Crystallography Open Database"}, "notes_on_the_results": {"notes": ["Elastic constants in GPa (atoms relaxed under strains of about 2%): C₁₁ = 37.9, C₁₂ = 28.4, C₄₄ = 12.2.", "A polycrystal, by Hill's mean: bulk modulus 31.5 GPa, shear modulus 8.4 GPa, Young's modulus 23.1 GPa, Poisson's ratio 0.38."]}, "run_times": {"this_calculation": ["The learned potential PET-OMat, finite-difference Hessian to precondition DFT's relaxation, 2 runs (1 atom): 1 s each on 4 vCPUs (AMD EPYC).", "VASP, vdW-DF2 relaxation in a fixed cell for the elastic constants, 2 runs (1 atom, 22×22×22 k-mesh, 1 step): 64 to 69 s each on 16 vCPUs.", "Together these used 36 vCPU-minutes."]}}